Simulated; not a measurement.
{"formula": "Rb2AcBiSe4", "space_group": "P2/m", "property": "effective masses", "method": {"name": "r²SCAN+rVV10 without spin–orbit coupling or phonons, as the bare bands' conductivity masses, averaged over each edge's carriers at 300 K", "program": "The DFT code and BoltzTraP2 26.3.1", "known_error": "Without spin–orbit coupling, masses in compounds of Tl, Pb, Bi, Po or At can be far off, and in our tests on two lead chalcogenides were about four times the measured ones or more."}, "notes": ["A carrier's mass is the harmonic mean over directions.", "The distance to the next band is the least at one k-point, among the states within 0.1 eV of the edge.", "Spin–orbit coupling on its heavy atoms can change the masses markedly.", "Coordinates of k are in the reciprocal axes of the conventional cell.", "The remaining notes are on the crystal's structure and ground state.", "Without spin–orbit coupling, the gap in r²SCAN+rVV10 of a compound of Pb, Bi or Po can be far wider than the real one, as it is in PbTe and Bi₂Te₃.", "With spin–orbit coupling a gap in r²SCAN+rVV10 is usually too narrow, so it needn't be nearer the real one than the gap without."], "values": {"electron_mass_mₑ": 0.37, "electron_masses_by_direction_mₑ": {"along b": 0.17, "at 13° from [101]": 0.67, "at 8° from [10−1]": 1.6}, "electron_density_of_states_mass_mₑ": 0.74, "effective_density_of_conduction_states_at_300_K_per_cm3": 1.6e+19, "conduction_bottom_at": "zone-boundary point k = (0, 0, 0.5)", "distance_to_the_next_conduction_band_eV": 1.1, "hole_mass_mₑ": 1.4, "hole_masses_by_direction_mₑ": {"along a": 0.54, "along b": 3.2, "normal to the ab plane": 19}, "hole_density_of_states_mass_mₑ": 2.7, "effective_density_of_valence_states_at_300_K_per_cm3": 1.1e+20, "valence_top_at": "zone-boundary point k = (0, 0.5, 0.5)", "distance_to_the_next_valence_band_eV": 0.2}, "structure": {"cell": {"a": 7.669, "b": 4.441, "c": 8.342, "beta": 107.87}, "sites": [["Rb", "1a", 0, 0, 0], ["Rb", "1e", 0.5, 0.5, 0], ["Bi", "1f", 0, 0.5, 0.5], ["Ac", "1g", 0.5, 0, 0.5], ["Se", "2m", 0.2248, 0, 0.7061], ["Se", "2n", 0.2525, 0.5, 0.2893]], "relaxed_in": "r²SCAN+rVV10", "starting_structure": "a calculated one from the Alexandria database"}, "ground_state": {"method": "r²SCAN+rVV10", "program": "dft", "energy_above_hull_meV_per_atom": 11, "magnetic_order": "none"}, "run_times": {"this_property": ["r²SCAN+rVV10 single point with band energies, 6 runs (8 atoms, 36 k-points): from 8 s (bands at 63 k-points) to 22 s (bands at 292 k-points) on 16 vCPUs, summing to 95 s.", "BoltzTraP2, band interpolation and Boltzmann transport (8 atoms, 5 bands, 640 irreducible k-points): 29 s on 4 vCPUs (AMD EPYC).", "Together these used 27 vCPU-minutes."]}}